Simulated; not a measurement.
{"formula": "SrZn(CN2)2", "space_group": "Cmcm", "property": "elastic stiffness", "method": {"name": "r²SCAN, from the stresses under strains of about 1% with the atoms relaxed, at 0 K", "program": "dft", "known_error": "In our tests of r²SCAN on semiconductors and insulators without moments, the bulk modulus was typically 6% from the measured one (167 crystals), and the shear modulus 4%, mostly too high (57)."}, "notes": ["The constants are the independent ones, in Voigt's notation, with x along a and y in the plane of a and b.", "The first three moduli are a polycrystal's, as Hill's means of Reuss's and Voigt's bounds, and they give the sound speeds and the Debye temperature. The hydrostatic bulk modulus is a single crystal's, in the limit of zero pressure. The minimum conductivity is Cahill's estimate of what vibrations alone would carry in the same solid fully disordered, at high temperature, and isn't the crystal's.", "An elastically stable crystal can still have unstable vibrations.", "The remaining notes are on the crystal's structure and ground state.", "The gap in r²SCAN is typically 20 to 30% too narrow, by our tests."], "caution": "Some of these results are doubtful; see the notes after them.", "structure": {"cell": {"a": 3.601, "b": 19.968, "c": 6.367}, "sites": [["Sr", "4c", 0, 0.3783, 0.25], ["Zn", "4c", 0, 0.1199, 0.25], ["C", "4a", 0, 0, 0], ["C", "4c", 0, 0.7289, 0.25], ["N", "4c", 0, 0.6659, 0.25], ["N", "4c", 0, 0.7889, 0.25], ["N", "8f", 0, 0.0613, 0.506]], "relaxed_in": "r²SCAN", "starting_structure": "a calculated one from the Open Quantum Materials Database"}, "values": {"bulk_modulus_GPa": 73.1, "shear_modulus_GPa": 18.1, "young_modulus_GPa": 50.1, "poisson_ratio": 0.39, "elastically_stable": true, "elastic_constants_GPa": {"C11": 127, "C12": 78.5, "C13": 32.2, "C22": 235, "C23": 51.5, "C33": 74.9, "C44": 7.2, "C55": 23.8, "C66": 4.4}, "density_g_per_cm3": 3.38, "hydrostatic_bulk_modulus_GPa": 61.6, "bulk_modulus_bounds_GPa": [61.6, 84.5], "shear_modulus_bounds_GPa": [10.8, 25.4], "universal_anisotropy_index": 7.1, "bulk_over_shear_modulus": 4.04, "young_moduli_along_x_y_z_GPa": [96.8, 171, 61.4], "linear_compressibilities_along_x_y_z_per_TPa": [4.98, 0.16, 11.1], "longitudinal_sound_speed_km_per_s": 5.36, "transverse_sound_speed_km_per_s": 2.31, "mean_sound_speed_km_per_s": 2.61, "debye_temperature_K": 320, "minimum_lattice_thermal_conductivity_W_per_m_K": 0.94}, "ground_state": {"method": "r²SCAN", "program": "dft", "energy_above_hull_meV_per_atom": 0, "magnetic_order": "none"}, "notes_on_the_results": {"notes": ["The crystal is so anisotropic that its polycrystal's moduli are only a rough guide."]}, "run_times": {"this_property": ["r²SCAN relaxation in a fixed cell for the elastic constants, 7 runs (16 atoms, 135 k-points): from 8 s (2 steps) to 26 s (7 steps) on 16 vCPUs (AMD EPYC), summing to 2.0 min."]}}